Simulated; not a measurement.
{"formula": "CsTiSeS2", "space_group": "P-1", "property": "relaxed structure and formation energy", "method": {"name": "r²SCAN+rVV10", "program": "dft"}, "notes": ["A learned potential took the relaxation's first steps, and DFT finished it. No distortion of lower symmetry was looked for, except any that an order of spins or orbitals brings, so the crystal may be unstable against one.", "The hull is built from a list of measured and predicted phases of these elements, in the same method. Most of those were relaxed by a learned potential and then loosely by DFT, which in a few left the potential's cell as it was.", "In our tests the cohesive energies of 22 transition metals missed by 0.4 eV per atom on average, and a compound carries its elements' errors in proportion.", "A label such as S1 counts that element's sites, in the structure's order.", "The formation energy is relative to bcc Cs, ω-Ti (lower in r²SCAN+rVV10 than its usual form), trigonal Se and orthorhombic S₈.", "The gap in r²SCAN+rVV10 is typically 20 to 30% too narrow, by our tests."], "caution": "Some of these results are doubtful; see the notes after them.", "structure": {"cell": {"a": 6.279, "b": 7.571, "c": 8.235, "alpha": 96.19, "beta": 119.45, "gamma": 111.29}, "sites": [["Cs", "2i", 0.1388, 0.1353, 0.3409], ["Ti", "2i", 0.21, 0.4961, 0.9382], ["Se", "2i", 0.1141, 0.5988, 0.4336], ["S", "2i", 0.242, 0.7473, 0.1444], ["S", "2i", 0.4146, 0.3046, 1.072]], "relaxed_in": "r²SCAN+rVV10", "before_relaxation": {"source": "a guess, made by putting other elements into another crystal's structure, and relaxing or resizing it with learned potentials", "space_group": "P-1", "cell": {"a": 6.365, "b": 7.657, "c": 7.79, "alpha": 103.25, "beta": 111.46, "gamma": 106.25}, "sites": [["Cs", "2i", 0.2255, 0.1588, 0.3524], ["Ti", "2i", 0.2232, 0.5044, 0.9363], ["Se", "2i", 0.1979, 0.5975, 0.6438], ["S", "2i", 0.2052, 0.6742, 0.2155], ["S", "2i", 0.3523, 0.2562, 0.9444]]}}, "values": {"formation_energy_eV_per_atom": -1.435, "energy_above_hull_meV_per_atom": 4, "cohesive_energy_eV_per_atom": 4.35, "band_gap_eV": 1.13, "gap_is_direct": false, "least_direct_gap_eV": 1.18, "density_g_per_cm3": 3.62, "volume_Å3_per_atom": 29.72, "magnetic_order": "none", "dimensions_of_bonding": 3, "is_polar": false, "nearest_neighbours_Å": {"Ti–S": 2.29, "Se–Se": 2.41, "Cs–S": 3.5}, "neighbours": {"Cs": "5 S at 3.50 to 3.92 Å, 4 Se at 3.59 to 4.17 Å and 1 Cs at 4.14 Å [2 more S at 4.58 to 4.71 Å]", "Ti": "4 S at 2.29 to 2.44 Å and 1 Se at 2.52 Å [TiS₄Se trigonal bipyramid]", "Se": "1 Se at 2.41 Å, 1 Ti at 2.52 Å (Se–Se–Ti 112°) and 4 Cs at 3.59 to 4.17 Å", "S1": "2 Ti at 2.29 and 2.44 Å (88° apart) and 3 Cs (1 at 3.61, 1 at 3.79 and 1 at 3.92 Å)", "S2": "2 Ti at 2.30 and 2.34 Å (89° apart) and 2 Cs at 3.50 and 3.51 Å"}, "shortest_distances_of_other_pairs_Å": {"Ti–Ti": 3.24}, "lowest_mixture_of_other_formulas": [{"formula": "CsTi3S6", "space_group": "P-31m", "share_of_atoms": 0.404, "formation_energy_eV_per_atom": -1.639, "structure_is_from": "our own calculations"}, {"formula": "Cs2TiS3", "space_group": "Cmcm", "share_of_atoms": 0.316, "formation_energy_eV_per_atom": -1.66, "structure_is_from": "the Materials Project"}, {"formula": "Cs4Ti3Se14", "space_group": "C2/c", "share_of_atoms": 0.184, "formation_energy_eV_per_atom": -1.097, "structure_is_by_analogy": true}, {"formula": "CsSe4", "space_group": "Pbcm", "share_of_atoms": 0.097, "formation_energy_eV_per_atom": -0.534, "structure_is_from": "the Materials Project"}], "energy_above_that_mixture_meV_per_atom": 4}, "notes_on_the_results": {"notes": ["The crystal's relaxation moved far from the starting structure.", "Through its 1 Se and 4 S, Ti shares edges with 2 Ti. That count leaves out Cs.", "Another structure of this formula, one built by analogy with a form of CsSnSeS₂, in space group P-1 too but with its atoms arranged differently, lies 6 meV per atom above the crystal.", "No lower state came from starting with parallel or opposed spins.", "The band gap is indirect, from the zone-boundary point k = (0.5, 0, −0.5) to the zone-boundary point k = (0.5, −0.5, 0). The least direct gap lies at the zone-boundary point k = (0.5, 0, −0.5). Here k is in the reciprocal axes of the conventional cell."], "on_the_method": {"known_error": "On compounds with a large volume per atom in our tests, it missed measured formation enthalpies by 0.06 eV per atom and volumes by 1.7% on average. Its competing phases and elements may have used any of our builds. Put on one zero, their energies agreed within 0.13 meV per atom in nine of ten, but about one magnetic run in fifty ended in another state."}}, "run_times": {"relaxation_and_ground_state": ["The learned potential PET-MAD, first guess at the structure, which DFT may not use (10 atoms): 10 s on 4 vCPUs (Intel Xeon).", "r²SCAN+rVV10 single point, 2 runs (10 atoms): 8 s (36 k-points, spin-polarised) and 9 s (150 k-points) on 16 vCPUs (AMD EPYC).", "r²SCAN+rVV10 single point, 2 runs (10 atoms, 24 k-points, light settings): 6 s and 12 s (spin-polarised) on 4 vCPUs (AMD EPYC).", "r²SCAN+rVV10 relaxation, 2 runs (10 atoms, 36 k-points): 7 s (2 steps) and 16 s (14 steps) on 16 vCPUs (AMD EPYC).", "r²SCAN+rVV10 single point with band energies, 3 runs (10 atoms, 36 k-points): from 6 s (bands at 69 k-points) to 10 s (bands at 155 k-points) on 16 vCPUs, summing to 22 s.", "Together these used 18 vCPU-minutes."]}}